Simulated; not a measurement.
{"formula": "Cd2GeP4", "space_group": "Pnma", "property": "point defect", "of": {"defect": "P vacancy", "site": ["P", "4c", 0.0992, 0.25, 0.9621]}, "method": {"name": "HSE06 supercell at one k-point, with the atoms held where r²SCAN left them after a search in PBEsol, and corrected for its size", "program": "VASP 6.6.1, with our DFT code for the band gap and the permittivities, and pydefect 0.10.1 for the correction"}, "caution": "Some of these results are doubtful; see the notes after them.", "structure": {"cell": {"a": 7.056, "b": 7.043, "c": 12.35}, "sites": [["Cd", "8d", 0.0914, 0.0185, 0.1331], ["Ge", "4c", 0.418, 0.25, 0.9206], ["P", "4c", 0.0959, 0.25, 0.4168], ["P", "4c", 0.0992, 0.25, 0.9621], ["P", "8d", 0.0433, 0.5151, 0.6708]], "relaxed_in": "r²SCAN", "starting_structure": "a guess, made by putting other elements into another crystal's structure, and relaxing or resizing it with learned potentials"}, "values": {"host_band_gap_eV": 1.26, "stable_charges": [1, 0, -1, -2], "transition_levels": [{"charges": "+1/0", "above_valence_band_eV": 0.65, "below_conduction_band_eV": 0.62}, {"charges": "0/-1", "above_valence_band_eV": 0.76, "below_conduction_band_eV": 0.5}, {"charges": "-1/-2", "above_valence_band_eV": 1.05, "below_conduction_band_eV": 0.22}]}, "ground_state": {"method": "r²SCAN", "program": "our DFT code", "energy_above_hull_meV_per_atom": 31, "magnetic_order": "none"}, "notes_on_the_results": {"notes": ["Charges from +3 to −3 were calculated, in a supercell of 56 atoms whose images lie 10.0 Å apart. There, at one mean-value k-point, away from Γ, VASP relaxed 19 defect structures with PBEsol, and then, with r²SCAN, the best at each charge that the defect held. A relaxation stops, often at its first step in the second functional, once it is predicted to gain under 4 meV more in the first or 8 meV in the second, and that gain is counted. One that runs out of steps may have up to 50 meV left. The size correction (after Kumagai and Oba) uses a static permittivity of 13.5 to 15.4 by axis. Of three sites it is on the one that is lowest at a charge of +1, by 0.73 and 0.80 eV in PBEsol. Its other charges were started only there, and on another site its levels may differ.", "VASP then ran HSE06 on five of the defect's structures and on the perfect cell, with the atoms held. Those are the states that were stable in r²SCAN or might become so, and the hybrid hasn't tested any other charge. The valence-band top is the perfect cell's highest level, moved by r²SCAN's step from its k-point to the true top, and the gap of 1.3 eV is HSE06's by our DFT code.", "As the Fermi level rises through the gap, the defect's charge goes from +1 to 0, then −1, then −2. (+1/0) lies 0.65 eV above the valence-band top and 0.62 eV below the conduction-band bottom. (0/−1) lies 0.76 eV above the valence-band top and 0.50 eV below the conduction-band bottom. (−1/−2) lies 1.05 eV above the valence-band top and 0.22 eV below the conduction-band bottom.", "Counting from the valence-band top, the study from r²SCAN's energies, in the same gap, has (+1/0) at 0.59 eV; (0/−1) at 0.67 eV; (−1/−2) at 1.02 eV.", "At a charge of +1, its nearest Ge (at first 2.31 Å away) moves about 0.3 Å inwards, and its 4 nearest Cd (at first 2.60 to 2.67 Å away) move by up to 0.3 Å outwards. At a charge of 0, with one unpaired electron and 46% of the atoms' spin on two Cd and one Ge, its nearest Ge (at first 2.31 Å away) moves about 0.3 Å inwards, and its 4 nearest Cd (at first 2.60 to 2.67 Å away) move by up to 0.2 Å outwards and 0.2 Å inwards. At a charge of −1, its nearest Ge (at first 2.31 Å away) moves about 0.3 Å inwards, and its 4 nearest Cd (at first 2.60 to 2.67 Å away) move by 0.1 to 0.4 Å inwards. At a charge of −2, with one unpaired electron and 44% of the atoms' spin on two Cd and one Ge, its nearest Ge (at first 2.31 Å away) moves about 0.25 Å inwards, and its 4 nearest Cd (at first 2.60 to 2.67 Å away) move by 0.1 to 0.4 Å inwards.", "That near the conduction-band bottom, and at so high a charge, (−1/−2) may not lie in the gap at all, given the error of the correction for the cell's size.", "In r²SCAN another spin lay about as low at a charge of −1. The hybrid wasn't run with that spin, so such a charge may be more stable than it seems here.", "The charge 0 is stable by only 0.05 eV, which is within this method's error, so it may not be stable at all.", "The remaining notes are on the crystal's structure and ground state.", "At its size, the gap in r²SCAN is typically 20 to 40% too narrow, by our tests, and can be under half the real one."], "on_the_method": {"known_error": "This sort of defect wasn't checked systematically, but donors' levels deeper than 0.1 eV were 0.3 eV from measured ones on average, and anion vacancies' 0.5 eV."}}, "run_times": {"this_property": ["Our DFT code, r²SCAN single point (28 atoms, 18 k-points): 19 s on 4 vCPUs (AMD EPYC).", "Our DFT code, HSE06 single point with band energies (28 atoms, 24 k-points, bands at 6 k-points): 4.4 min on 32 vCPUs (AMD EPYC).", "Our DFT code, r²SCAN single point with band energies (28 atoms, 32 k-points, bands at 4 k-points): 36 s on 4 vCPUs (AMD EPYC).", "Our DFT code, r²SCAN DFPT Γ-point phonons, permittivity and Born charges with their ground state (28 atoms, 48 k-points, 320-point k-mesh for the density and further k-points of its own for the field's response): 7.6 min on 16 vCPUs (AMD EPYC).", "pydefect, finite-size charge corrections, 25 runs: 2 to 3 s each on 4 vCPUs, summing to 61 s.", "Its runs, timed or not, include those on the perfect crystal, and the semilocal search for the defect's structures."]}}